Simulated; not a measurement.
{"formula": "LuC2", "space_group": "I4/mmm", "property": "relaxed structure and ground state", "method": {"name": "SCAN", "program": "VASP 6.6.1", "in_general": "The crystal is relaxed with density functional theory in VASP, a plane-wave PAW code, using SCAN, a meta-GGA functional, with spin. DFT starts from a learned potential's guess (PET-MAD or PET-OMat) where that lies near the starting structure, and from the starting structure too where the guess goes far. A few collinear magnetic orders are tried wherever a moment survives, and the relaxation keeps the starting symmetry unless such an order lowers it. All this is at 0 K, for perfectly ordered crystals, without zero-point energy, spin–orbit coupling, a Hubbard U or long-range dispersion forces. VASP gives the energies, forces and stresses, and our own optimiser moves the atoms and the cell, with the stress corrected for the finite cutoff."}, "structure": {"cell": {"a": 3.546, "c": 6.011}, "sites": [["Lu", "2a", 0, 0, 0], ["C", "4e", 0, 0, 0.3921]], "relaxed_in": "SCAN", "starting_structure": "a calculated one from the Materials Project", "before_relaxation": {"space_group": "I4/mmm", "cell": {"a": 3.566, "c": 6.058}, "sites": [["Lu", "2a", 0, 0, 0], ["C", "4e", 0, 0, 0.3921]]}}, "values": {"volume_Å3_per_atom": 12.6, "density_g_per_cm3": 8.74, "formation_energy_eV_per_atom": -0.254, "band_gap_eV": 0.0, "magnetic_order": "none"}, "notes_on_the_results": {"notes": ["Relaxed LuC₂: space group I4/mmm, 3 atoms in the primitive cell, 12.60 Å³ per atom, 8.74 g/cm³", "Neighbours: Lu has 10 C (2 at 2.36 and 8 at 2.59 Å) and 4 Lu at 3.55 Å. C has 1 C at 1.30 Å and 5 Lu (1 at 2.36 and 4 at 2.59 Å).", "Formation energy: −0.254 eV per atom, from hcp Lu (space group P6_3/mmc, ferromagnetic in SCAN, unlike the real metal) and graphite (space group P6_3/mmc).", "Magnetism: no moments. No lower state came from starting with parallel spins.", "Band gap (SCAN): none, so it is a metal. The density of states at the Fermi level, averaged over about 0.1 eV, is 0.22 per eV per atom."]}, "run_times": {"this_calculation": ["VASP, SCAN single point, 3 runs (3 atoms, light settings): from 32 s (600 k-points) to 55 s (600 k-points, spin-polarised) on 4 vCPUs (Intel Xeon), summing to 2.0 min.", "The learned potential PET-OMat, finite-difference Hessian to precondition DFT's relaxation, 2 runs (3 atoms): 8 to 13 s each on 4 vCPUs (AMD EPYC).", "VASP, SCAN relaxation (3 atoms, 576 k-points, 3 steps): 3.4 min on 4 vCPUs (Intel Xeon).", "VASP, SCAN relaxation (3 atoms, 15×15×15 k-mesh, 3 steps): 5.5 min on 16 vCPUs (AMD EPYC).", "VASP, SCAN single point with band energies (3 atoms, 1,152 k-points, bands at 307 k-points): 3.4 min on 4 vCPUs (Intel Xeon).", "Together these used 2.1 vCPU-hours."]}}